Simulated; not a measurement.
{"formula": "Ca2BiF", "space_group": "P2_1/c", "property": "point defect", "of": {"defect": "O on Bi's site"}, "method": {"name": "HSE06 supercell at one k-point, with the atoms held where r²SCAN+rVV10 left them after a search in PBEsol, and corrected for its size", "program": "VASP 6.6.1, with our DFT code for the band gap and the permittivities, our DFT code for the step to the valence-band top, and pydefect 0.10.1 for the correction", "known_error": "Twenty donors' levels were 0.13 eV from measured ones on average, but the eight deeper than 0.1 eV were 0.3 off and the worst 1.2. Any check of this hybrid's levels against measurement, here or in the notes, used r²SCAN's step from the supercell's highest filled level to the valence-band top. None was repeated with the hybrid's own step, which is used here. That step is calculated in our DFT code, and is taken to be the same in VASP."}, "notes": ["Charges from +1 to −3 were calculated, in a supercell of 48 atoms whose images lie 9.7 Å apart. There, at one mean-value k-point, away from Γ, VASP relaxed 18 defect structures with PBEsol, and then, with r²SCAN+rVV10, the best at each charge that the defect held. A relaxation stops, often at its first step in the second functional, once it is predicted to gain under 4 meV more in the first or 8 meV in the second, and that gain is counted. One that runs out of steps may have up to 50 meV left. The size correction (after Kumagai and Oba) uses a static permittivity of 13 to 29 by axis.", "Only the nearest neighbours are listed, so longer bonds may be left out.", "The remaining notes are on the crystal's structure and ground state.", "Without spin–orbit coupling, the gap in r²SCAN+rVV10 of a compound of Pb, Bi or Po can be far wider than the real one, as it is in PbTe and Bi₂Te₃.", "With spin–orbit coupling a gap in r²SCAN+rVV10 is usually too narrow, so it needn't be nearer the real one than the gap without."], "caution": "Some of these results are doubtful; see the notes after them.", "values": {"host_band_gap_eV": 1.56, "stable_charges": [1, 0, -1], "transition_levels": [{"charges": "+1/0", "above_valence_band_eV": 1.09, "below_conduction_band_eV": 0.47}, {"charges": "0/-1", "above_valence_band_eV": 1.12, "below_conduction_band_eV": 0.44}]}, "structure": {"cell": {"a": 9.001, "b": 6.67, "c": 7.064, "beta": 101.91}, "sites": [["Ca", "4e", 0.0428, 0.2398, 0.3807], ["Ca", "4e", 0.3574, 0.5064, 0.2185], ["Bi", "4e", 0.2821, 0.5113, 0.688], ["F", "4e", 0.0993, 0.0449, 0.6561]], "relaxed_in": "r²SCAN+rVV10", "starting_structure": "a calculated one from the Alexandria database"}, "ground_state": {"method": "r²SCAN+rVV10", "program": "our DFT code", "energy_above_hull_meV_per_atom": 18, "magnetic_order": "none"}, "notes_on_the_results": {"notes": ["VASP then ran HSE06 on four of the defect's structures and on the perfect cell, with the atoms held. Those are the states that were stable in r²SCAN or might become so, and the hybrid hasn't tested any other charge. The valence-band top is the perfect cell's highest level, moved by HSE06's own step from its k-point to the true top, and the gap of 1.6 eV is HSE06's by our DFT code. These values leave out spin–orbit coupling, which narrows the ground state's gap by 0.42 eV. The step from the perfect cell's highest filled level to the valence-band top is 0.44 eV, by two HSE06 runs in our DFT code on r²SCAN+rVV10's structures: the perfect supercell at its one k-point, and the crystal's own cell on a k-mesh. Having only one k-point shifts that level, usually downwards through the exact exchange, and counting the step from it cancels that error.", "As the Fermi level rises through the gap, the defect's charge goes from +1 to 0, then −1. (+1/0) lies 1.09 eV above the valence-band top and 0.47 eV below the conduction-band bottom. (0/−1) lies 1.12 eV above the valence-band top and 0.44 eV below the conduction-band bottom.", "Counting from the valence-band top, the study from r²SCAN+rVV10's energies, in the same gap, has (+1/0) at 1.00 eV; (0/−1) at 1.13 eV.", "At a charge of +1, it has 3 Ca at 2.16 to 2.19 Å and 3 F at 2.82 to 3.35 Å, where Bi had 8 Ca at 3.18 to 3.67 Å and 3 F at 3.50 to 3.82 Å (of which 5 Ca are now 4.12 to 4.74 Å away), and lies 1.5 Å off the site. At a charge of 0, with one unpaired electron and 40% of the atoms' spin on two Ca and one O, it has 3 Ca at 2.14 to 2.17 Å and 3 F at 2.77 to 3.32 Å, where Bi had 8 Ca at 3.18 to 3.67 Å and 3 F at 3.50 to 3.82 Å (of which 5 Ca are now 4.14 to 4.81 Å away), and lies 1.7 Å off the site. At a charge of −1, it has 4 Ca at 2.22 to 2.32 Å and 3 F at 2.80 to 3.36 Å, where Bi had 8 Ca at 3.18 to 3.67 Å and 3 F at 3.50 to 3.82 Å (of which 4 Ca are now 4.35 to 4.90 Å away), and lies 1.7 Å off the site, and one Ca atom has moved 1.7 Å towards the defect's site.", "The charge 0 is stable by only 0.02 eV, which is within this method's error, so it may not be stable at all."]}, "run_times": {"this_property": ["Our DFT code, r²SCAN single point (16 atoms, 24 k-points): 14 s on 4 vCPUs (AMD EPYC).", "Our DFT code, r²SCAN single point (16 atoms, 90 k-points): 11 s on 16 vCPUs (AMD EPYC).", "Our DFT code, r²SCAN single point with band energies (16 atoms, 24 k-points, bands at 74 k-points): 17 s on 16 vCPUs (AMD EPYC).", "Our DFT code, r²SCAN single point with band energies, 3 runs (16 atoms): from 17 s (24 k-points, bands at 10 k-points) to 24 s (24 k-points, bands at 22 k-points) on 4 vCPUs (AMD EPYC), summing to 62 s.", "Our DFT code, HSE06 single point with band energies (16 atoms, 40 k-points, bands at 2 k-points): 2.1 min on 32 vCPUs (AMD EPYC).", "Our DFT code, r²SCAN DFPT Γ-point phonons, permittivity and Born charges with their ground state (16 atoms, 36 k-points, 100-point k-mesh for the density and further k-points of its own for the field's response): 2.0 min on 16 vCPUs (AMD EPYC).", "pydefect, finite-size charge corrections, 22 runs: 2 to 3 s each on 4 vCPUs (AMD EPYC), summing to 48 s.", "Our DFT code, HSE06 single point of the perfect supercell for the step to the valence-band top (48 atoms, 1 k-point): 29 s on 16 vCPUs (Intel Xeon).", "Our DFT code, HSE06 single point with band edges for the step to the valence-band top (16 atoms, 48 k-points): 61 s on 16 vCPUs (Intel Xeon).", "Its runs, timed or not, include those on the perfect crystal, and the semilocal search for the defect's structures."]}}